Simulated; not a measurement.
{"formula": "BaSrCa2Te4", "space_group": "P2/m", "property": "surface energy and band edges", "of": {"face": "(1 1 1)", "termination": "BaSrCa2Te4, with BaSrCa2Te4 at 3.30 Å beneath it as cut"}, "method": {"name": "r²SCAN+rVV10 on a slab, with HSE06 for the band edges that are marked so", "program": "dft", "known_error": "In our tests on ten faces, ionisation energies were on average 0.4 eV off in HSE06 and 0.8 in r²SCAN, and up to 1.1 and 1.7 too low (MgO), and seven faces' affinities 0.3 and 0.4 eV off on average, and up to 0.9 and 1.2; the surface energy is untested."}, "notes": ["The cut breaks 4.6 Ca–Te (3.19 to 3.25 Å), 2.3 Ba–Te (3.42 Å) and 2.3 Sr–Te (3.36 Å) bonds per nm², for the two new faces together.", "The slab is bare and stoichiometric. A learned potential (PET-OMat) chose its cut and starting positions, from which r²SCAN+rVV10 relaxed it, with its middle held. A reconstruction may have been missed.", "The remaining notes are on the crystal's structure and ground state.", "The gap in r²SCAN+rVV10 is typically 20 to 30% too narrow, by our tests.", "With spin–orbit coupling a gap in r²SCAN+rVV10 is usually too narrow, so it needn't be nearer the real one than the gap without."], "values": {"surface_energy_J_per_m2": 0.42, "ionisation_energy_eV": 4.59, "electron_affinity_eV": 2.75, "ionisation_energy_hse06_eV": 4.78, "electron_affinity_hse06_eV": 2.55, "gap_at_face_eV": 1.85, "tensile_surface_stress_averaged_over_directions_N_per_m": 0.7, "outer_atoms_move_out_from_slab_middle_A": {"Te": {"least": -0.02, "greatest": 0.13}, "Ca": -0.17, "Ba": 0.1, "Sr": -0.11}}, "structure": {"cell": {"a": 8.077, "b": 4.66, "c": 8.091, "beta": 109.4}, "sites": [["Ba", "1a", 0, 0, 0], ["Sr", "1e", 0.5, 0.5, 0], ["Ca", "1f", 0, 0.5, 0.5], ["Ca", "1g", 0.5, 0, 0.5], ["Te", "2m", 0.2503, 0, 0.7331], ["Te", "2n", 0.2632, 0.5, 0.2716]], "relaxed_in": "r²SCAN+rVV10", "starting_structure": "a calculated one from the Alexandria database", "slab": {"atoms": 48, "thickness_A": 19.8, "surface_cell": {"a": 9.32, "b": 9.34, "gamma": 90.0}}}, "ground_state": {"method": "r²SCAN+rVV10", "program": "dft", "energy_above_hull_meV_per_atom": 22, "magnetic_order": "none"}, "notes_on_the_results": {"notes": ["The values leave out spin–orbit coupling, which takes the crystal's gap from 1.85 to 1.59 eV, and can move both band edges."]}, "run_times": {"this_property": ["The learned potential PET-OMat, first guess at the structure, which DFT may not use (8 atoms): 6 s on 4 vCPUs (AMD EPYC).", "The learned potential PET-OMat, screening and relaxations of candidate slabs, 3 runs (at most 128 atoms): from 35 s (1 face) to 3.9 min (14 faces) on 16 vCPUs (AMD EPYC), summing to 5.8 min.", "r²SCAN+rVV10 relaxation in a fixed cell, 6 runs (cell with vacuum): from 18 s (32 atoms, 4 k-points, 4 steps) to 2.0 min (64 atoms, 4 k-points, 5 steps) on 16 vCPUs, summing to 5.2 min.", "r²SCAN+rVV10 single point, 9 runs (cell with vacuum): from 14 s (24 atoms, 15 k-points) to 97 s (64 atoms, 6 k-points) on 16 vCPUs, summing to 7.4 min.", "r²SCAN+rVV10 single point, 5 runs: from 20 s (8 atoms, 60 k-points) to 86 s (16 atoms, 15 k-points, cell with vacuum) on 4 vCPUs (Intel Xeon), summing to 3.8 min.", "r²SCAN+rVV10 single point with band energies, 3 runs (cell with vacuum): from 58 s (24 atoms, 15 k-points, bands at 18 k-points) to 6.3 min (64 atoms, 6 k-points, bands at 14 k-points) on 16 vCPUs (Intel Xeon), summing to 9.5 min.", "r²SCAN+rVV10 single point with band energies (8 atoms, 45 k-points, bands at 1 k-point): 15 s on 4 vCPUs (Intel Xeon).", "HSE06 single point with band energies (8 atoms, 45 k-points, bands at 1 k-point): 23 s on 16 vCPUs (Intel Xeon).", "HSE06 single point, 3 runs (cell with vacuum): from 31 s (16 atoms, 6 k-points) to 62 s (40 atoms, 2 k-points) on 16 vCPUs, summing to 2.6 min.", "Together these used 8.5 vCPU-hours.", "These runs were for 3 cuts of its faces together."]}}